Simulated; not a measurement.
{"formula": "RbNdSe2", "space_group": "R-3m", "property": "large polarons", "method": {"name": "r²SCAN+rVV10, by Fröhlich's model and Feynman's solution of it, from the band masses, the Born charges and the vibrations at Γ, with the response to a field in r²SCAN", "program": "our DFT code", "known_error": "In our tests on six simple semiconductors and halides, the electrons' coupling lay within 20% of the value that follows from measurements in five (listed by Devreese, arXiv:cond-mat/0004497) and was half of it in CuCl (whose measured phonon we took from memory), and holes, edges of d or f bands and compounds of Pb, Bi or Po weren't tested; none of those tests used our PAW files with 4f in the core."}, "notes": ["Spin–orbit coupling is left out. Where an edge is made of the levels of Se, other than s levels, it can change that carrier's mass severalfold, and the other values change with the mass.", "With 4f held in the core, the band edges are those of the other electrons, and the real crystal may have a 4f level between them.", "Masses are in electron masses, at the polar phonons' energy from each band edge, and α is the Fröhlich coupling. The model leaves out short-range forces, which can trap a carrier whatever its α.", "Here k is in the reciprocal vectors of the cell that is given.", "The remaining notes are on the crystal's structure and ground state.", "Nd is calculated as trivalent, with its 4f electrons held in the core, so their moment and levels are left out. Its PAW file is pslibrary's, regenerated with an added f projector that was set by agreement with VASP.", "The gap in r²SCAN+rVV10 is usually too narrow, but the 4f levels that are left out, above all Pr's and Tb's, can really lie inside a wide gap, and make the real one narrower still."], "values": {"electron_frohlich_coupling": 2.08, "electron_polaron_binding_meV": 50, "electron_polaron_mass_m_e": 0.81, "hole_frohlich_coupling": 2.31, "hole_polaron_binding_meV": 55, "hole_polaron_mass_m_e": 1.1, "mean_longitudinal_polar_phonon_meV": 23}, "structure": {"cell": {"a": 4.335, "c": 23.738}, "sites": [["Rb", "3a", 0, 0, 0], ["Nd", "3b", 0, 0, 0.5], ["Se", "6c", 0, 0, 0.2346]], "relaxed_in": "r²SCAN+rVV10", "starting_structure": "a measured one from the Crystallography Open Database"}, "ground_state": {"method": "r²SCAN+rVV10", "program": "our DFT code", "energy_above_hull_meV_per_atom": 0, "magnetic_order_without_4f_moments": "none"}, "notes_on_the_results": {"notes": ["ε∞ is 5.04 and ε₀ is 12.1, and 1/ε∞ − 1/ε₀, as a mean over directions, is 0.114. The longitudinal polar modes that screen most lie between 20 and 25 meV.", "Electrons, at the zone-boundary point k = (0, 0.5, 1): the conductivity mass is 0.51, and α uses ⟨√m⟩² = 0.57. Summed over the polar modes, α is 2.08, and with a mean phonon of 23 meV the length √(ħ/2mω) is 16.9 Å. The polaron is bound by 50.0 meV, and its mass is 0.81. With the band's anisotropy, the coupling is taken to add to the polaron's mass as α = 2.37 would in a round band. By direction and band, the masses run from about 0.31 to 1.6 or more, so one mass stands for them only roughly.", "Holes, at Γ: the conductivity mass is 0.64, and α uses ⟨√m⟩² = 0.70, over 2 bands. Summed over the polar modes, α is 2.31, and with a mean phonon of 23 meV the length √(ħ/2mω) is 15.3 Å. The polaron is bound by 55.5 meV, and its mass is 1.1. With the band's anisotropy, the coupling is taken to add to the polaron's mass as α = 2.64 would in a round band. The bands' mixing, which is left out, would make the polaron heavier. By direction and band, the masses run from about 0.23 to 2.7 or more, so one mass stands for them only roughly."]}, "run_times": {"this_property": ["Our DFT code, r²SCAN+rVV10 finite-difference Γ-point phonons with their ground state (4 atoms, 108 k-points): 64 s on 16 vCPUs (AMD EPYC).", "Our DFT code, r²SCAN DFPT permittivity and Born charges with their ground state (4 atoms, 108 k-points, 256-point k-mesh for the field's response in a reduced basis, 400-point k-mesh for the sum of the electric susceptibility): 2.0 min on 4 vCPUs (AMD EPYC).", "Our DFT code, r²SCAN+rVV10 single point with band energies, 2 runs (4 atoms, 81 k-points): 5 s (bands at 56 k-points) and 6 s (bands at 98 k-points) on 4 vCPUs (AMD EPYC).", "Together these used 26 vCPU-minutes."]}}